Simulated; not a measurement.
{"formula": "Sr2PtCu", "space_group": "Amm2", "property": "relaxed structure and formation energy", "method": {"name": "r²SCAN", "program": "our DFT code", "known_error": "On alloys and other crystals with few anions or none in our tests, it missed measured formation enthalpies by 0.05 eV per atom and volumes by 1.5% on average. Its competing phases and elements may have used any of our builds. Put on one zero, their energies agreed within 0.13 meV per atom in nine of ten, but about one magnetic run in fifty ended in another state."}, "notes": ["A learned potential took the relaxation's first steps, and DFT finished it. No distortion of lower symmetry was looked for, except any that an order of spins or orbitals brings, so the crystal may be unstable against one.", "The values with spin–orbit coupling rest on a further run, with no atom moved. All the others leave it out. In our tests on six compounds, our DFT code and VASP differed by 0.01 eV per atom on average in the coupling's effect on the formation energy.", "The hull is built from a list of measured and predicted phases of these elements, in the same method. Most of those were relaxed by a learned potential and then loosely by DFT, which in a few left the potential's cell as it was.", "In our tests the cohesive energies of 22 transition metals missed by 0.4 eV per atom on average, and a compound carries its elements' errors in proportion.", "The states at the Fermi level are averaged over about 0.1 eV.", "A label such as Sr1 counts that element's sites, in the structure's order.", "The formation energy is relative to fcc Sr (ferromagnetic in r²SCAN, unlike the real metal; the moments lower that metal by about 8 meV per Sr atom), fcc Pt and fcc Cu."], "structure": {"cell": {"a": 4.41, "b": 4.378, "c": 11.221}, "sites": [["Sr", "2a", 0, 0, 0], ["Sr", "2b", 0.5, 0, 0.2809], ["Pt", "2a", 0, 0, 0.7022], ["Cu", "2b", 0.5, 0, 0.5847]], "relaxed_in": "r²SCAN", "before_relaxation": {"source": "a calculated one from the Alexandria database", "space_group": "Amm2", "cell": {"a": 4.473, "b": 4.379, "c": 11.264}, "sites": [["Sr", "2a", 0, 0, 0], ["Sr", "2b", 0.5, 0, 0.2808], ["Pt", "2a", 0, 0, 0.7036], ["Cu", "2b", 0.5, 0, 0.5833]]}}, "values": {"formation_energy_eV_per_atom": -0.529, "energy_above_hull_meV_per_atom": 10, "cohesive_energy_eV_per_atom": 3.82, "band_gap_eV": 0.0, "states_at_fermi_level_per_eV_per_atom": 0.41, "unenhanced_sommerfeld_coefficient_mJ_per_K2_per_mol_of_atoms": 0.97, "density_g_per_cm3": 6.65, "volume_Å3_per_atom": 27.08, "magnetic_order": "none", "formation_energy_with_spin_orbit_eV_per_atom": -0.502, "band_gap_with_spin_orbit_eV": 0.0, "states_at_fermi_level_with_spin_orbit_per_eV_per_atom": 0.41, "dimensions_of_bonding": 3, "is_polar": true, "nearest_neighbours_Å": {"Pt–Cu": 2.57, "Sr–Cu": 3.1, "Sr–Pt": 3.15}, "neighbours": {"Sr1": "3 Pt (2 at 3.15 and 1 at 3.34 Å), 4 Cu at 3.25 Å and 6 Sr (2 at 3.85 and 4 at 3.96 Å)", "Sr2": "3 Cu (2 at 3.10 and 1 at 3.41 Å), 4 Pt at 3.23 Å and 6 Sr (2 at 3.85 and 4 at 3.96 Å)", "Pt": "2 Cu at 2.57 Å (118° apart) and 7 Sr (2 at 3.15, 4 at 3.23 and 1 at 3.34 Å)", "Cu": "2 Pt at 2.57 Å (118° apart) and 7 Sr (2 at 3.10, 4 at 3.25 and 1 at 3.41 Å)"}, "lowest_mixture_of_other_formulas": [{"formula": "Sr2Pt", "space_group": "Fm-3m", "share_of_atoms": 0.635, "formation_energy_eV_per_atom": -0.714, "structure_is_from": "Alexandria"}, {"formula": "SrCu13", "space_group": "Fm-3c", "share_of_atoms": 0.269, "formation_energy_eV_per_atom": -0.031, "structure_is_by_analogy": true}, {"formula": "Sr3Pt2", "space_group": "R-3", "share_of_atoms": 0.096, "formation_energy_eV_per_atom": -0.808, "structure_is_from": "the Materials Project"}], "energy_above_that_mixture_meV_per_atom": 10}, "notes_on_the_results": {"notes": ["Another structure of this formula, one from OQMD in space group P2_1/m, lies 8 meV per atom below the crystal. That structure has a formation energy of −0.537 eV per atom and 27.1 Å³ per atom, and is listed with 8 atoms in its primitive cell. On its own mesh of k-points, that structure's gap is zero in r²SCAN.", "No lower state came from starting with parallel spins."]}, "run_times": {"relaxation_and_ground_state": ["The learned potential PET-MAD, first guess at the structure, which DFT may not use (4 atoms): 12 s on 4 vCPUs (AMD EPYC).", "Our DFT code, r²SCAN single point, 4 runs (4 atoms): from 8 s (288 k-points, light settings) to 13 s (288 k-points, spin-polarised, light settings) on 4 vCPUs (AMD EPYC), summing to 45 s.", "Our DFT code, r²SCAN relaxation (4 atoms, 420 k-points, 5 steps): 17 s on 4 vCPUs (AMD EPYC).", "Our DFT code, r²SCAN relaxation (4 atoms, 1,944 k-points, 6 steps): 25 s on 16 vCPUs (AMD EPYC).", "Our DFT code, r²SCAN single point with band energies (4 atoms, 400 k-points, bands at 351 k-points): 21 s on 4 vCPUs (AMD EPYC).", "Our DFT code, r²SCAN single point with density of states (4 atoms, 1,500 k-points): 35 s on 4 vCPUs (AMD EPYC).", "Our DFT code, r²SCAN+SOC single point with density of states (4 atoms, 1,500 k-points): 31 s on 16 vCPUs (AMD EPYC).", "Together these used 24 vCPU-minutes."]}}